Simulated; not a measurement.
{"formula": "HfTi4In", "space_group": "Cmmm", "property": "electric field gradients and quadrupole couplings", "method": {"name": "r²SCAN", "program": "dft", "known_error": "In our tests on 74 crystals, none a known magnet or with a U, 83 quadrupole couplings lay typically 10% from the measured ones, but small ones can be far off, and in four salts with nearly degenerate d orbitals Fe's Mössbauer splittings were mostly 1.6 to 3 times too large."}, "notes": ["The gradients are for atoms at rest. Vzz is the tensor's principal value of largest size. A coupling is the size of eQVzz/h, for the isotope's tabulated quadrupole moment Q (Stone, IAEA, INDC(NDS)-0833, 2021). A site's number counts its element's sites in the structure's order.", "Spin–orbit coupling is left out, which can move the gradients at and beside Hf and In. In our tests it moved some heavy elements' by next to nothing, and Bi's in Bi₂Se₃ by over half.", "The gradients are those of the magnetic state, whose order, uneven filling of the orbitals or slight distortion can give a site a gradient or an asymmetry that the structure's symmetry forbids. Where it makes a site's atoms differ, the largest is given. An NQR line leaves out the hyperfine field of that order, which would split it.", "The remaining notes are on the crystal's structure and ground state.", "r²SCAN can give a metal moments that are too large, or that the real one lacks, and can choose the wrong order."], "caution": "Some of these results are doubtful; see the notes after them.", "structure": {"cell": {"a": 4.371, "b": 12.205, "c": 4.227}, "sites": [["Hf", "2a", 0, 0, 0], ["Ti", "4i", 0, 0.3232, 0], ["Ti", "4j", 0, 0.171, 0.5], ["In", "2c", 0.5, 0, 0.5]], "relaxed_in": "r²SCAN", "starting_structure": "a calculated one from the Alexandria database"}, "values": {"sites": {"Hf": {"Vzz_1e21_V_per_m2": -12.3, "asymmetry": 0.17, "isotope": "177Hf", "quadrupole_coupling_size_MHz": 1000, "highest_NQR_line_MHz": 214}, "Ti1": {"Vzz_1e21_V_per_m2": -2.67, "asymmetry": 0.04, "isotope": "49Ti", "quadrupole_coupling_size_MHz": 15.9, "highest_NQR_line_MHz": 3.42}, "Ti2": {"Vzz_1e21_V_per_m2": -1.81, "asymmetry": 0.06, "isotope": "49Ti", "quadrupole_coupling_size_MHz": 10.8, "highest_NQR_line_MHz": 2.32}, "In": {"Vzz_1e21_V_per_m2": 6.83, "asymmetry": 0.02, "Vzz_axis": "along b", "isotope": "115In", "quadrupole_coupling_size_MHz": 127, "highest_NQR_line_MHz": 21.2}}}, "ground_state": {"method": "r²SCAN", "program": "dft", "energy_above_hull_meV_per_atom": 45, "magnetic_order": "antiferromagnetic"}, "notes_on_the_results": {"notes": ["By Löwdin's projections, In's p orbital along the axis of Vzz holds 0.94 electrons, and the two across it 0.97 each on average. These counts move charge from anions to cations, so they compare only between sites with like neighbours, and to about 0.03 electron. In our tests an imbalance of under 0.2 electron followed the gradient poorly.", "At Hf, Ti1 and Ti2, a coarser mesh of k-points may change the gradient by up to a quarter, or by 0.04 × 10²¹ V/m² where it is small.", "The remaining notes are on the crystal's structure and ground state.", "The crystal's relaxation began in space group C2/m with 6 atoms in the primitive cell, and ended within 0.03 Å of the higher symmetry of space group Cmmm."]}, "run_times": {"this_property": ["r²SCAN single point with electric field gradients, 2 runs (6 atoms, spin-polarised): 81 s (1,760 k-points) and 2.8 min (3,528 k-points) on 16 vCPUs (AMD EPYC).", "r²SCAN single point (6 atoms, 864 k-points, spin-polarised): 57 s on 16 vCPUs (AMD EPYC).", "Together these used 81 vCPU-minutes."]}}